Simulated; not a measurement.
{"formula": "Ca4NiO6", "space_group": "R-3c", "property": "point defect", "of": {"defect": "La on Ca's site", "site": ["Ca", "18e", 0.3714, 0, 0.25]}, "method": {"name": "DD-RSH-CAM supercell at one k-point, with the atoms held where r²SCAN left them after a search in PBEsol, and corrected for its size", "program": "VASP 6.6.1, with our DFT code for the band gap and the permittivities, and pydefect 0.10.1 for the correction", "known_error": "Seventeen donors' levels were 0.19 eV from measured ones on average, but the six deeper than 0.1 eV were 0.4 off and the worst 1.7."}, "notes": ["Charges from +1 to −1 were calculated, in a supercell of 88 atoms whose images lie 11.1 Å apart. There, at one mean-value k-point, away from Γ, VASP relaxed eleven defect structures with PBEsol, and then, with r²SCAN, the best at each charge that the defect held. A relaxation stops, often at its first step in the second functional, once it is predicted to gain under 4 meV more in the first or 8 meV in the second, and that gain is counted. One that runs out of steps may have up to 50 meV left. The size correction (after Kumagai and Oba) uses a static permittivity of 15.2 to 16.2 by axis. Of two sites it is on the one that is lowest at a charge of +1, by 1.13 eV in PBEsol. Its other charges were started only there, and on another site its levels may differ.", "Only the nearest neighbours are listed, so longer bonds may be left out. The host's Ni may turn high-spin beside a defect, which wasn't sought, so lower states may have been missed.", "The remaining notes are on the crystal's structure and ground state.", "The gap in r²SCAN is typically 20 to 30% too narrow, by our tests."], "caution": "Some of these results are doubtful; see the notes after them.", "structure": {"cell": {"a": 9.093, "c": 11.075}, "sites": [["Ca", "6a", 0, 0, 0.25], ["Ca", "18e", 0.3714, 0, 0.25], ["Ni", "6b", 0, 0, 0], ["O", "36f", 0.0296, 0.1846, 0.4006]], "relaxed_in": "r²SCAN", "starting_structure": "a guess, made by putting other elements into another crystal's structure, and relaxing or resizing it with learned potentials"}, "values": {"host_band_gap_eV": 4.25, "stable_charges": null, "transition_levels": null}, "ground_state": {"method": "r²SCAN", "program": "our DFT code", "energy_above_hull_meV_per_atom": 0, "magnetic_order": "none"}, "notes_on_the_results": {"notes": ["VASP then ran DD-RSH-CAM on three of the defect's structures and on the perfect cell, with the atoms held. Those are the states that were stable in r²SCAN or might become so, with any other spin that lay lowest in PBEsol but that neither of the two could hold, and the hybrid hasn't tested any other charge. The valence-band top is the perfect cell's highest level, moved by r²SCAN's step from its k-point to the true top, and the gap of 4.3 eV is DD-RSH-CAM's by our DFT code. DD-RSH-CAM's share of exact exchange falls from 100% at short range to 20% at long range, which is the inverse of the crystal's electronic permittivity, and is half way between at 0.3 Å. Where a band edge is made of d levels whose shell isn't full, DD-RSH-CAM's gap can be far too wide: by 1 to 3 eV in the monoxides from MnO to NiO (Liu et al., 2020, J. Phys.: Condens. Matter 32, 015502). In our tests it is 0.7 eV too wide in TiO₂, whose shell is empty, and in LiCoO₂, whose cobalt has no moment, it is 6.5 eV where HSE06 gives 4.2.", "The defect seems to be neutral at every Fermi level, with no level found in the gap. No positive state was found to be stable in the gap. No negative state was found to be stable in the gap (but no starting structure put a second electron into the first one's distortion).", "Counting from the valence-band top, the study from r²SCAN's energies, in HSE06's gap of 3.0 eV, has (+1/0) at 2.11 eV. That puts (+1/0) 0.93 eV below HSE06's conduction-band bottom. That study's energy at a charge of 0 isn't plain r²SCAN's, whose self-interaction tends to spread a carrier. The trapped electron's energy is taken from its orbital, as calculated in the same structure without that carrier.", "At a charge of 0, with one unpaired electron and 51% of the atoms' spin on eight Ni, it has 8 O at 2.42 to 2.60 Å, where Ca had 8 O at 2.41 to 2.57 Å.", "At a charge of 0, DD-RSH-CAM leaves a force of 1.1 eV/Å, net of any in the perfect cell, on an atom, so that state might gain up to some tenths of an eV by relaxing. With self-interaction taken out, the study in r²SCAN traps an electron 0.93 eV from the conduction-band bottom, at a charge of 0. Methods can differ by half an eV or more on such a carrier, even on one structure.", "Where La has a partly filled d or f shell, its levels are less sure, since its structures and spins come from semilocal functionals, and a hybrid too can misplace such a shell. At a charge of 0 the host's own atoms have taken moments in the hybrid, which the runs without spin lack. That can make it far too stable, so these levels and energies can't be trusted. At a charge of −1 the extra electrons spread widely from each of the search's usual starting structures that settled in PBEsol, whose conduction band lies too low. So four distorted starting structures were relaxed again at a k-point where that band lies 0.12 eV higher. None gave a settled structure with those electrons localised in the gap. A DX centre isn't ruled out."]}, "run_times": {"this_property": ["Our DFT code, r²SCAN DFPT permittivity and Born charges with their ground state (22 atoms, 54 k-points, further k-points of its own for the field's response): 20 s on 16 vCPUs (AMD EPYC).", "Our DFT code, RPA@r²SCAN dielectric matrix at one q-point with its ground state (22 atoms, 4 k-points, 1,103 empty bands, 150 eV screening cutoff): 35 s on 16 vCPUs (Intel Xeon).", "Our DFT code, DD-RSH-CAM single point (22 atoms, 32 k-points): 47 s on 16 vCPUs (AMD EPYC).", "Our DFT code, r²SCAN single point (22 atoms, 32 k-points): 10 s on 4 vCPUs (Intel Xeon).", "Our DFT code, HSE06 single point (22 atoms, 32 k-points): 48 s on 16 vCPUs (Intel Xeon).", "Our DFT code, r²SCAN single point with band energies (22 atoms, 108 k-points, bands at 4 k-points): 24 s on 4 vCPUs (Intel Xeon).", "Our DFT code, r²SCAN DFPT Γ-point phonons, permittivity and Born charges with their ground state (22 atoms, 54 k-points, further k-points of its own for the field's response): 97 s on 16 vCPUs (Intel Xeon).", "pydefect, finite-size charge corrections, 15 runs: 2 to 3 s each on 4 vCPUs, summing to 35 s.", "Its runs, timed or not, include those on the perfect crystal, and the semilocal search for the defect's structures."]}}